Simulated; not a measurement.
{"formula": "Si3N4", "space_group": "Fd-3m", "property": "sound speeds, the Debye temperature, and rough estimates of the thermal conductivity", "method": {"name": "Christoffel's equation for sound, starting from the crystal as relaxed in PBE", "program": "dft", "run_in": "PBE", "by_quantity": ["Debye temperature, longitudinal speed of sound, transverse speed of sound: PBE, from the elastic constants"], "in_general": "The elastic constants, from strained cells in the ground state's own method, give the speeds and the Debye temperature. Cahill's model gives the conductivity of a glass, and Slack's formula a rough one for the crystal, with no scattering calculated and the anharmonicity guessed from Poisson's ratio. In our test on 51 measured crystals, with r²SCAN's elastic constants, Slack's was typically off by a factor of 2.6, either way. The ground state's own program gives the stresses. Our own scripts fit the elastic constants to them, and apply the published formulas."}, "values": {"longitudinal_sound_speed_of_a_polycrystal_in_km/s": 12.57, "shear_sound_speed_of_a_polycrystal_in_km/s": 7.92, "Debye_mean_of_the_sound_speeds_in_km/s": 8.63, "highest_sound_speed_in_any_direction_in_km/s": 13.58, "lowest_sound_speed_in_any_direction_in_km/s": 6.46, "acoustic_impedance_of_a_polycrystal_in_MRayl": 49.6, "Debye_temperature_from_the_elastic_constants_in_K": 1262, "least_lattice_thermal_conductivity_at_300_K_by_Cahill's_model_in_W/(m_K)": 1.83, "lattice_thermal_conductivity_at_300_K_by_Slack's_formula_in_W/(m_K)": 112.7}, "structure": {"origin_choice": 2, "cell": {"a": 7.789}, "sites": [["Si", "8a", 0.125, 0.125, 0.125], ["Si", "16d", 0.5, 0.5, 0.5], ["N", "32e", 0.2575, 0.2575, 0.2575]], "relaxed_in": "PBE", "starting_structure": "a calculated one from the Open Quantum Materials Database"}, "notes_on_the_results": {"notes": ["Sound, from the elastic constants by the DFT code's PBE: in a polycrystal 12.57 km/s lengthwise and 7.92 in shear, from a bulk modulus of 293 GPa, a shear modulus of 248 GPa and a density of 3.94 g/cm³. Its acoustic impedance is 49.6 MRayl.", "The three waves' speeds in km/s are 11.40, 9.08 and 9.08 along a. Over all directions they range from 6.46 to 13.58.", "Debye temperature: 1262 K, from a mean speed of 8.63 km/s, which is over the single crystal's directions and weights the slowest waves most.", "Cahill's model gives 1.83 W/(m K) at 300 K for the conductivity that its lattice would have as a glass, which is roughly the least that it could have.", "Slack's formula gives 110 W/(m K) at 300 K, for 14 atoms in the primitive cell and a Grüneisen parameter of 1.18, which is only guessed from Poisson's ratio, 0.17. No scattering of phonons was calculated."]}, "run_times": {"this_calculation": ["PBE relaxation in a fixed cell for the elastic constants, 2 runs (14 atoms, 6×6×6 k-mesh): 7 s (3 steps) and 8 s (4 steps) on 4 vCPUs (AMD EPYC)."]}}